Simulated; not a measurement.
{"formula": "KCa3RhO6", "space_group": "R-3c", "property": "altermagnetism and spin splitting", "method": {"name": "r²SCAN", "program": "dft", "known_error": "Its classing of a given order agreed with a second analysis for all 137 antiferromagnets in our tests, and r²SCAN overstated the largest splitting by 40% in the one metal that we set against photoemission (Yang et al., arXiv:2405.12575)."}, "notes": ["The remaining notes are on the crystal's structure and ground state.", "r²SCAN can choose the wrong magnetic order, or give one to a crystal that really has none."], "caution": "The crystal's structure or ground state is in some doubt; see the notes after the results.", "values": {"is_altermagnet": true, "largest_spin_moment_within_a_sphere_μB": 0.9, "wave_type": "g", "mean_splitting_in_the_top_1_eV_of_filled_states_eV": 0.011, "mean_splitting_in_the_bottom_1_eV_of_empty_states_eV": 0.002, "largest_splitting_in_those_filled_states_eV": 0.102, "is_clearly_below_other_sorts_of_order": true, "best_other_order_less_best_altermagnet_meV_per_magnetic_atom": 4.7}, "structure": {"cell": {"a": 9.143, "c": 11.927}, "sites": [["K", "6a", 0, 0, 0.25], ["Ca", "18e", 0.3648, 0, 0.25], ["Rh", "6b", 0, 0, 0], ["O", "36f", 0.0379, 0.1986, 0.4102]], "relaxed_in": "r²SCAN", "starting_structure": "a guess, made by putting other elements into a known structure and scaling its cell"}, "ground_state": {"method": "r²SCAN", "program": "dft", "energy_above_hull_meV_per_atom": 72, "magnetic_order": "antiferromagnetic"}, "notes_on_the_results": {"notes": ["In the calculated order, spins are opposed in all of the Rh–Rh pairs at 5.64 Å and in all at 5.96 Å. The real crystal's pattern can be another.", "It is an altermagnet, of g-wave type. No translation or inversion takes one spin's atoms to the other's, but a twofold rotation does. So the two spins' bands are split, with a sign that changes across four surfaces through Γ. Of the orders that were searched, the best that isn't an altermagnet lies 4.7 meV per Rh higher. That compares the best order of each sort on the structure and k-points of the search's rougher runs, and so leaves out what each gains by relaxing. An order that alternates from cell to cell is no altermagnet. For each of the 3 distinct ways to double the cell, the one that is most like this order was also run, with no atom moved from this order's own relaxed structure. The lowest of those, which alternates across the (012) planes, lies 5.7 meV per Rh higher. The energy that is given for the best other order counts the lowest of the doubled cells too.", "The splittings leave out spin–orbit coupling, and are between each band and the same band of the other spin at its k-point. A mean splitting is over a mesh of 251 k-points that is skewed to keep off the planes where symmetry allows no splitting. The largest splitting found in the top 1 eV of the filled states is 0.10 eV, between −0.96 and −0.86 eV from the valence top, at a point near k = (0.18, 0.19, 0.95). Bands are paired in order of energy, which understates a splitting where they cross. Here k is in the reciprocal axes of the conventional cell.", "The remaining notes are on the crystal's structure and ground state.", "Without a U, the gap in r²SCAN of a compound with moments on an open d shell can be several times too narrow.", "The ground state leaves out spin–orbit coupling, which is strong on Rh, and can change or remove the moments, and with them the order and any gap."]}, "run_times": {"this_property": ["r²SCAN single point with band energies (22 atoms, 128 k-points, bands at 125 k-points, spin-polarised): 57 s on 16 vCPUs (Intel Xeon).", "r²SCAN single point, 4 runs (spin-polarised): from 15 s (22 atoms, 128 k-points) to 76 s (44 atoms, 64 k-points) on 16 vCPUs (Intel Xeon), summing to 3.3 min.", "Together these used 68 vCPU-minutes."]}}